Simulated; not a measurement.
{"formula": "Y7SiSe5", "space_group": "Cmcm", "property": "relaxed structure and formation energy", "method": {"name": "r²SCAN", "program": "dft", "known_error": "On compounds other than oxides and halides in our tests, it missed measured formation enthalpies by 0.06 eV per atom and volumes by 1.6% on average. Its competing phases and elements may have used any of our builds. Put on one zero, their energies agreed within 0.13 meV per atom in nine of ten, but about one magnetic run in fifty ended in another state."}, "notes": ["A learned potential took the relaxation's first steps, and DFT finished it. No distortion of lower symmetry was looked for, except any that an order of spins or orbitals brings, so the crystal may be unstable against one.", "The hull is built from a list of measured and predicted phases of these elements, in the same method. Most of those were relaxed by a learned potential and then loosely by DFT, which in a few left the potential's cell as it was.", "In our tests the cohesive energies of 22 transition metals missed by 0.4 eV per atom on average, and a compound carries its elements' errors in proportion.", "The states at the Fermi level are averaged over about 0.1 eV.", "A label such as Y1 counts that element's sites, in the structure's order.", "The formation energy is relative to hcp Y (ferromagnetic in r²SCAN, unlike the real metal; the moments lower that metal by about 40 meV per Y atom), diamond Si and trigonal Se.", "Our list of phases has no other structure of this formula, so none was compared."], "structure": {"cell": {"a": 4.044, "b": 13.269, "c": 23.954}, "sites": [["Y", "4c", 0, 0.4618, 0.25], ["Y", "8f", 0, 0.0969, 0.6214], ["Y", "8f", 0, 0.1934, 0.1817], ["Y", "8f", 0, 0.3614, 0.5381], ["Si", "4c", 0, 0.8078, 0.25], ["Se", "4a", 0, 0, 0], ["Se", "8f", 0, 0.2769, 0.0719], ["Se", "8f", 0, 0.4493, 0.6437]], "relaxed_in": "r²SCAN", "before_relaxation": {"source": "a calculated one from the Alexandria database", "space_group": "Cmcm", "cell": {"a": 4.052, "b": 13.302, "c": 24.031}, "sites": [["Y", "4c", 0, 0.4613, 0.25], ["Y", "8f", 0, 0.0953, 0.621], ["Y", "8f", 0, 0.1946, 0.1816], ["Y", "8f", 0, 0.3616, 0.5381], ["Si", "4c", 0, 0.8079, 0.25], ["Se", "4a", 0, 0, 0], ["Se", "8f", 0, 0.2776, 0.0721], ["Se", "8f", 0, 0.4481, 0.6444]]}}, "values": {"formation_energy_eV_per_atom": -1.704, "energy_above_hull_meV_per_atom": 59, "cohesive_energy_eV_per_atom": 5.25, "band_gap_eV": 0.0, "states_at_fermi_level_per_eV_per_atom": 0.48, "unenhanced_sommerfeld_coefficient_mJ_per_K2_per_mol_of_atoms": 1.14, "density_g_per_cm3": 5.4, "volume_Å3_per_atom": 24.72, "magnetic_order": "none", "dimensions_of_bonding": 3, "is_polar": false, "nearest_neighbours_Å": {"Y–Se": 2.79, "Y–Si": 2.88}, "neighbours": {"Y1": "2 Se at 2.81 Å and 2 Si at 2.88 Å [YSe₂Si₂, with angles of 89, 107 and 130°]", "Y2": "5 Se (2 at 2.87, 2 at 2.88 and 1 at 3.18 Å) and 1 Si at 3.33 Å", "Y3": "3 Se (1 at 2.86 and 2 at 2.92 Å), 2 Si at 3.01 Å and 1 Y at 3.27 Å", "Y4": "6 Se at 2.79 to 2.88 Å [YSe₆ octahedron]", "Si": "8 Y (2 at 2.88, 4 at 3.01 and 2 at 3.33 Å)", "Se1": "6 Y (4 at 2.88 and 2 at 3.18 Å)", "Se2 and Se3": "6 Y at 2.79 to 2.92 Å"}, "lowest_mixture_of_other_formulas": [{"formula": "Y6SiSe5", "space_group": "C2/m", "share_of_atoms": 0.923, "formation_energy_eV_per_atom": -1.91, "structure_is_from": "Alexandria"}, {"formula": "Y", "share_of_atoms": 0.077}], "energy_above_that_mixture_meV_per_atom": 59}, "notes_on_the_results": {"notes": ["Through its 2 to 6 Se, each Y shares edges with 0 to 12 Y, and corners with 6 to 10 Y (Y–Se–Y 81 to 180°). That count leaves out Si.", "Weak moments appear on a coarse mesh of k-points, but not on the finest."]}, "run_times": {"relaxation_and_ground_state": ["The learned potential PET-MAD, first guess at the structure, which DFT may not use (26 atoms): 19 s on 4 vCPUs (AMD EPYC).", "r²SCAN single point, 2 runs (26 atoms): 45 s (48 k-points, light settings) and 92 s (20 k-points, spin-polarised) on 4 vCPUs (Intel Xeon).", "r²SCAN single point, 25 runs (spin-polarised): from 26 s (26 atoms, 48 k-points, light settings) to 7.5 min (26 atoms, 160 k-points) on 16 vCPUs, summing to 43 min.", "r²SCAN relaxation, 3 runs (26 atoms): from 32 s to 3.3 min (both of those: 54 k-points, spin-polarised, 5 steps) on 16 vCPUs, summing to 5.4 min.", "r²SCAN single point with band energies (26 atoms, 80 k-points, bands at 90 k-points): 24 s on 16 vCPUs (AMD EPYC).", "Together these used 13 vCPU-hours."]}}